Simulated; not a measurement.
{"formula": "Na4CoPoO6", "space_group": "P2/c", "property": "Bader charges", "method": {"name": "r²SCAN+U (U = 2.3 eV on Co), with Bader's analysis of the density", "program": "our DFT code", "known_error": "In our tests on over 100 crystals, our DFT code's and VASP's mean charges of an element differed by 0.01 e in the median, and by about 0.3 e at most, in perchlorates, where our DFT code's match a calculation with all the electrons."}, "notes": ["A Bader charge is not an oxidation state: in a salt it's usually smaller, and in an alloy it also counts how the atoms share the space.", "Our own script averages the atoms' charges, and gives any maximum of the density on a bond between two like atoms of a non-metal or metalloid to those atoms.", "The values leave out spin–orbit coupling.", "The remaining notes are on the crystal's structure and ground state.", "Nearly all the compounds of Po from which the hull is built are copies of like elements' compounds, so a missing competing phase is likelier than usual.", "In our tests on oxides, the gap in r²SCAN with a U missed measured ones by 0.5 eV on average, and was about as often too wide as too narrow.", "r²SCAN+U can choose the wrong magnetic order, or give one to a crystal that really has none."], "caution": "The crystal's structure or ground state is in some doubt; see the notes after the results.", "values": {"mean_charges_e": {"Na": 0.87, "Co": 1.37, "Po": 2.88, "O": -1.29}, "mean_basin_volumes_Å3": {"Na": 7.9, "Co": 9.7, "Po": 12.0, "O": 15.3}}, "structure": {"cell": {"a": 5.725, "b": 9.699, "c": 5.539, "beta": 109.33}, "sites": [["Na", "2e", 0, 0.0718, 0.25], ["Na", "2e", 0, 0.4226, 0.25], ["Na", "2e", 0, 0.7583, 0.25], ["Na", "2f", 0.5, 0.5827, 0.25], ["Co", "2f", 0.5, 0.9163, 0.25], ["Po", "2f", 0.5, 0.2465, 0.25], ["O", "4g", 0.27, 0.391, 0.0299], ["O", "4g", 0.2935, 0.0847, 0.022], ["O", "4g", 0.2912, 0.2312, 0.4905]], "relaxed_in": "r²SCAN+U (U = 2.3 eV on Co)", "starting_structure": "a guess, made by putting other elements into another crystal's structure, with its cell estimated from like compounds, by learned potentials and a fit to DFT's volumes"}, "ground_state": {"method": "r²SCAN+U", "program": "our DFT code", "energy_above_hull_meV_per_atom": 24, "magnetic_order": "ferromagnetic", "kind_of_order_is_decided_in_this_method": false}, "notes_on_the_results": {"notes": ["The remaining notes are on the crystal's structure and ground state.", "The magnetic order is undecided, since the lowest states are too close to rank with confidence."]}, "run_times": {"this_property": ["Our DFT code, r²SCAN+U single point with Bader charges (24 atoms, 144 k-points, spin-polarised): 66 s on 16 vCPUs (Intel Xeon)."]}}